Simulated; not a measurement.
{"formula": "AcCrO4Cl", "space_group": "C2/m", "property": "relaxed structure and formation energy", "method": {"name": "r²SCAN", "program": "dft", "known_error": "On oxides and halides in our tests, it missed measured formation enthalpies by 0.07 eV per atom and volumes by 1% on average."}, "notes": ["A learned potential took the relaxation's first steps, and DFT finished it. No distortion of lower symmetry was looked for, except any that an order of spins or orbitals brings, so the crystal may be unstable against one.", "The values with spin–orbit coupling rest on a further run, with no atom moved. All the others leave it out.", "The hull is built from a list of measured and predicted phases of these elements, in the same method. Most of those were relaxed by a learned potential and then loosely by DFT, which in a few left the potential's cell as it was.", "In our tests the cohesive energies of 22 transition metals missed by 0.4 eV per atom on average, and a compound carries its elements' errors in proportion.", "A label such as O1 counts that element's sites, in the structure's order.", "Our list of phases has no other structure of this formula, so none was compared.", "Actinium has no stable isotope, so this crystal is radioactive.", "The gap in r²SCAN is typically 20 to 30% too narrow, by our tests."], "values": {"formation_energy_eV_per_atom": -2.602, "energy_above_hull_meV_per_atom": 0, "cohesive_energy_eV_per_atom": 5.41, "band_gap_eV": 2.16, "gap_is_direct": false, "least_direct_gap_eV": 2.32, "density_g_per_cm3": 4.61, "volume_Å3_per_atom": 19.48, "magnetic_order": "none", "formation_energy_with_spin_orbit_eV_per_atom": -2.6, "band_gap_with_spin_orbit_eV": 2.15, "least_direct_gap_with_spin_orbit_eV": 2.31, "dimensions_of_bonding": 3, "is_polar": false, "nearest_neighbours_Å": {"Cr–O": 1.61, "Ac–O": 2.55, "Ac–Cl": 2.92}, "neighbours": {"Cr": "4 O (1 at 1.61, 1 at 1.62 and 2 at 1.67 Å) [CrO₄ tetrahedron, angles 103 to 111°]", "Ac": "6 O at 2.55 to 2.71 Å and 2 Cl at 2.92 and 2.96 Å", "Cl": "2 Ac at 2.92 and 2.96 Å (107° apart)", "O1": "1 Cr at 1.61 Å and 1 Ac at 2.59 Å", "O2": "1 Cr at 1.62 Å and 1 Ac at 2.55 Å", "O3": "1 Cr at 1.67 Å and 2 Ac at 2.56 and 2.71 Å"}, "shortest_distances_of_other_pairs_Å": {"Cr–Ac": 3.41}, "lowest_mixture_of_other_formulas": [{"formula": "Ac2Cr3O12", "space_group": "Fddd", "share_of_atoms": 0.809, "formation_energy_eV_per_atom": -2.511, "structure_is_by_analogy": true}, {"formula": "AcCl3", "space_group": "P6_3/m", "share_of_atoms": 0.191, "formation_energy_eV_per_atom": -2.89, "structure_is_from": "the Materials Project"}], "energy_above_that_mixture_meV_per_atom": -19}, "structure": {"cell": {"a": 10.525, "b": 7.62, "c": 6.998, "beta": 103.6}, "sites": [["Cr", "4i", 0.1358, 0, 0.258], ["Ac", "4i", 0.2729, 0, 0.8627], ["Cl", "4i", 0.4732, 0, 0.2384], ["O", "4i", 0.02, 0, 0.7604], ["O", "4i", 0.212, 0, 0.4876], ["O", "8j", 0.179, 0.1713, 0.1395]], "relaxed_in": "r²SCAN", "before_relaxation": {"source": "a calculated one from the Alexandria database", "space_group": "C2/m", "cell": {"a": 10.606, "b": 7.699, "c": 7.065, "beta": 103.98}, "sites": [["Cr", "4i", 0.1375, 0, 0.2602], ["Ac", "4i", 0.2738, 0, 0.8663], ["Cl", "4i", 0.4765, 0, 0.2361], ["O", "4i", 0.0204, 0, 0.764], ["O", "4i", 0.2119, 0, 0.4933], ["O", "8j", 0.1829, 0.1721, 0.1429]]}}, "notes_on_the_results": {"notes": ["Through its 4 O, Cr shares an edge with 1 Ac, and corners with 4 Ac. Through its 2 Cl and 6 O, Ac shares edges with 1 Cr and 3 Ac, and corners with 4 Cr.", "The formation energy is relative to antiferromagnetic bcc Cr, fcc Ac, Cl₂ molecules and O₂ molecules.", "The relaxed crystal is itself among the listed phases, one from Alexandria.", "No moments survive from a start with parallel spins.", "The band gap is indirect, from Γ to the zone-boundary point k = (0, 0, 0.5). The least direct gap lies at a point near k = (0.29, 0.26, 0.01). Here k is in the reciprocal axes of the conventional cell."]}, "run_times": {"relaxation_and_ground_state": ["The learned potential PET-OMat, first guess at the structure, which DFT may not use (14 atoms): 10 s on 4 vCPUs (AMD EPYC).", "r²SCAN single point, 3 runs (14 atoms): from 8 s (24 k-points) to 72 s (45 k-points, spin-polarised) on 4 vCPUs, summing to 2.0 min.", "r²SCAN relaxation (14 atoms, 45 k-points, 7 steps): 35 s on 16 vCPUs (AMD EPYC).", "r²SCAN single point with band energies (14 atoms, 45 k-points, bands at 77 k-points): 15 s on 16 vCPUs (Intel Xeon).", "r²SCAN single point with band energies, 2 runs (14 atoms, 45 k-points): 12 s (bands at 15 k-points) and 36 s (bands at 35 k-points) on 4 vCPUs.", "r²SCAN+SOC single point with band energies (14 atoms, 24 k-points, bands at 13 k-points): 38 s on 16 vCPUs (AMD EPYC).", "Together these used 35 vCPU-minutes."]}}